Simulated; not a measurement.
{"formula": "C11H10Cl2N2NiO", "space_group": "P-1", "property": "effective masses", "method": {"name": "r²SCAN+rVV10 without spin–orbit coupling or phonons, as the bare bands' conductivity masses, averaged over each edge's carriers at 300 K", "program": "The DFT code and BoltzTraP2 26.3.1"}, "notes": ["A carrier's mass is the harmonic mean over directions.", "The distance to the next band is the least at one k-point, among the states within 0.1 eV of the edge.", "A density-of-states mass is that of one band with both spins which would hold as many carriers.", "The moments are held in their order, which a real crystal may have lost at 300 K. Another order, even of nearly the same energy, can halve or double a heavy mass.", "Values are capped at 50 mₑ. A heavier mass is only rough, and the interpolation's noise can make it far too light.", "Coordinates of k are in the reciprocal axes of the conventional cell.", "The remaining notes are on the crystal's structure and ground state.", "Without a U, the gap in r²SCAN+rVV10 of a compound with moments on an open d shell can be several times too narrow.", "r²SCAN+rVV10 can choose the wrong magnetic order, or give one to a crystal that really has none."], "caution": "Some of these results are doubtful; see the notes after them.", "values": {"electron_mass_mₑ": 14, "electron_masses_by_direction_mₑ": {"along a": 4.9, "at 3° from the normal to the ab plane": "over 50", "at 12° from the normal to the ac plane": "over 50"}, "electron_density_of_states_mass_mₑ": 7.0, "effective_density_of_conduction_states_at_300_K_per_cm3": 4.6e+20, "conduction_bottom_at": "zone-boundary point k = (0.5, 0, 0)", "distance_to_the_next_conduction_band_of_its_spin_eV": 0.12, "distance_to_the_conduction_bottom_of_the_other_spin_eV": 0.53, "hole_mass_mₑ": 3.7, "hole_masses_by_direction_mₑ": {"at 9° from [1−10]": 2.1, "at 17° from the normal to the ab plane": 3.9, "at 13° from [111]": 14}, "hole_density_of_states_mass_mₑ": 2.4, "effective_density_of_valence_states_at_300_K_per_cm3": 9.3e+19, "valence_top_at": "zone-boundary point k = (0.5, 0.5, 0)", "distance_to_the_next_valence_band_of_its_spin_eV": 0.16, "distance_to_the_valence_top_of_the_other_spin_eV": 0.1}, "structure": {"cell": {"a": 7.794, "b": 8.738, "c": 9.658, "alpha": 75.39, "beta": 70.25, "gamma": 70.27}, "sites": [["N", "2i", 0.004, 0.1753, 0.139], ["N", "2i", 0.208, 0.1152, 0.8696], ["H", "2i", 0.037, 0.8783, 0.6345], ["H", "2i", 0.0121, 0.3067, 0.7798], ["H", "2i", 0.1804, 0.3443, 0.2784], ["H", "2i", 0.2447, 0.0481, 0.4587], ["H", "2i", 0.2802, 0.5295, 0.0492], ["H", "2i", 0.2273, 0.5574, 0.4191], ["H", "2i", 0.3393, 0.656, 0.5783], ["H", "2i", 0.3653, 0.9517, 0.7183], ["H", "2i", 0.4593, 0.4704, 0.7912], ["H", "2i", 0.4783, 0.087, 0.7317], ["Ni", "2i", 0.264, 1.0113, 0.0674], ["C", "2i", 0.064, 0.7302, 0.9754], ["C", "2i", 0.0954, 0.7977, 0.7228], ["C", "2i", 0.0549, 0.2326, 0.8777], ["C", "2i", 0.2311, 0.6032, 0.9543], ["C", "2i", 0.2166, 0.3185, 0.3817], ["C", "2i", 0.2641, 0.6727, 0.6928], ["C", "2i", 0.2509, 0.1633, 0.4759], ["C", "2i", 0.2402, 0.4272, 0.4473], ["C", "2i", 0.3317, 0.5722, 0.8103], ["C", "2i", 0.294, 0.188, 0.5922], ["C", "2i", 0.3433, 0.0799, 0.7256], ["O", "2i", 0.289, 0.35, 0.5754], ["Cl", "2i", 0.2277, 0.8418, 0.2907], ["Cl", "2i", 0.4479, 0.1836, 0.0415]], "relaxed_in": "r²SCAN+rVV10", "starting_structure": "a measured one from the Crystallography Open Database"}, "ground_state": {"method": "r²SCAN+rVV10", "program": "dft", "energy_above_hull_meV_per_atom": 270, "magnetic_order": "ferromagnetic", "kind_of_order_is_decided_in_this_method": false}, "notes_on_the_results": {"notes": ["Electrons, whose edge lies at the zone-boundary point k = (0.5, 0, 0): 4.93 mₑ along a, 72 at 3° from the normal to the ab plane and 340 at 12° from the normal to the ac plane, with a harmonic mean of 13.7. Their density-of-states mass, that of one band with both spins which would hold as many carriers as all their valleys do, is 6.99 mₑ. At the edge's own wavevector, the next band of its spin lies 0.45 eV higher. Among the states within 0.1 eV of the edge, that vertical distance falls to about 0.12 eV. The other spin's edge lies about 0.53 eV higher.", "The gap of these bands, 1.36 eV, is well under HSE06's, 2.58, but HSE06 can overstate the gaps of such compounds, so either may be the nearer.", "The remaining notes are on the crystal's structure and ground state.", "Its volume ends 6% smaller than in the measured structure from which it began. The calculation leaves out thermal and zero-point expansion.", "The magnetic order is undecided, since the lowest states are too close to rank with confidence.", "The gap depends on the order: in r²SCAN+rVV10 and on the same k-points, another state, with opposed spins and no net moment, has a gap that is 0.09 eV wider."], "on_the_method": {"known_error": "We have no test on magnets or on crystals of molecules or on bands as narrow as its electrons' and holes', whose masses depend strongly on the functional, and whose real carriers often hop as small polarons."}}, "run_times": {"this_property": ["r²SCAN+rVV10 single point with band energies, 6 runs (54 atoms, 80 k-points, spin-polarised): from 27 s (bands at 1 k-point) to 2.8 min (bands at 291 k-points) on 16 vCPUs, summing to 8.9 min.", "BoltzTraP2, band interpolation and Boltzmann transport (54 atoms, 8 bands, 419 irreducible k-points): 7 s on 4 vCPUs (AMD EPYC).", "Together these used 2.4 vCPU-hours."]}}